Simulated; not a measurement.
{"formula": "MoOF2", "space_group": "Immm", "property": "a calculation that gave no result", "of": {"calculation": "magnetocrystalline anisotropy", "settings": {"functional": "r2SCAN", "self-consistent": false}}, "method": {"name": "magnetocrystalline anisotropy, for the crystal as relaxed in r²SCAN+U+rVV10 (U = 2.7 eV on Mo)", "program": "dft"}, "notes": ["The remaining notes are on the crystal's structure and ground state.", "r²SCAN+U+rVV10 can choose the wrong magnetic order, or give one to a crystal that really has none."], "caution": "The crystal's structure or ground state is in some doubt; see the notes after the results.", "structure": {"cell": {"a": 3.274, "b": 3.778, "c": 8.376}, "sites": [["Mo", "2a", 0, 0, 0], ["O", "2d", 0.5, 0, 0.5], ["F", "4j", 0.5, 0, 0.1511]], "relaxed_in": "r²SCAN+U+rVV10 (U = 2.7 eV on Mo)", "starting_structure": "a calculated one from the Open Quantum Materials Database"}, "ground_state": {"method": "r²SCAN+U+rVV10", "program": "dft", "energy_above_hull_meV_per_atom": 86, "magnetic_order": "antiferromagnetic", "kind_of_order_is_decided_in_this_method": false}, "notes_on_the_results": {"notes": ["The anisotropy is not settled, since the spins' response to spin–orbit coupling could not be solved.", "The remaining notes are on the crystal's structure and ground state.", "The crystal's relaxation began in space group C2/m with 8 atoms in the primitive cell, and ended within 0.03 Å of the higher symmetry of space group Immm.", "Another structure of this formula, one from our own calculations in space group Pbam, lies 7 meV per atom below the crystal.", "The magnetic order is undecided, since the states that were compared may fill their orbitals differently.", "A U works against bonds between atoms of Mo or W, and favours moments in their place. In this crystal, atoms of Mo or W have moments, and their polyhedra share edges or faces. Not all such neighbours really bond. But if these do, their moments, their couplings and the gap may be false, and a form with shorter bonds may be more stable. An oxide may also seem much more stable than it is: of 36 with such moments, the U lowered the energy above the hull in 28, and by over 100 meV per atom in 11.", "The crystal comes out as a metal with its U, which suits insulators: a U favours moments, and an order of charges or orbitals that would open a gap can be missed."]}, "run_times": {"this_calculation": ["r²SCAN single point with force-theorem magnetic anisotropy, stopped by an error (16 atoms, 200 k-points, spin-polarised): 42 s on 16 vCPUs (AMD EPYC)."]}}